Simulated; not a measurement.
{"formula": "K4BaU3O12", "space_group": "Im-3m", "property": "Seebeck coefficient against doping and temperature", "of": {"carriers": "holes"}, "method": {"name": "Boltzmann equation at a constant relaxation time, on r²SCAN's bands with spin–orbit coupling", "program": "The DFT code and BoltzTraP2 26.3.1", "known_error": "In our only tests with gaps over 1 eV in r²SCAN, on three oxides and TiCoSb, whose gaps reach 2.2 eV, it fell short of all 14 measured coefficients, typically by a third."}, "notes": ["BoltzTraP2 interpolated the bands from 29 k-points that symmetry leaves distinct, and misses further points near the edges by about 2 meV.", "Each mass is that of one parabolic band with as many holes and the same conductivity or Seebeck coefficient.", "While one sign of carrier conducts, the coefficient depends on how the relaxation time changes with energy, and not on its length. The second set of values has scattering in proportion to the density of states, which in doped crystals missed measurements by more, nearly always falling short, and sometimes had the wrong sign.", "The highest power factor is sought among the dopings of 10¹⁷ to 10²¹ per cm³ that give the coefficient the carriers' own sign, and leave the Fermi level within 0.5 eV of the gap.", "Doping only moves the Fermi level in the static crystal's bands, which is crude at 10²¹ per cm³. Phonon drag and polarons are left out, and whether the crystal can be so doped or so heated isn't calculated.", "The remaining notes are on the crystal's structure and ground state.", "A real form can lie above another if it is made at high pressure or temperature. DFT can also misrank two forms, as r²SCAN puts rutile above anatase, and hcp Co above bcc.", "Where empty 5f levels set the gap, that in r²SCAN can be far narrower than a hybrid functional's, and we haven't tested it against measurement.", "With spin–orbit coupling a gap in r²SCAN is usually too narrow, so it needn't be nearer the real one than the gap without."], "caution": "Some of these results are doubtful; see the notes after them.", "values": {"net_doping_per_cm3": [1e+18, 1e+19, 1e+20, 1e+21], "seebeck_coefficient_microvolt_per_K": {"300 K": [581, 384, 195, 61], "600 K": [671, 473, 278, 105], "900 K": [717, 519, 322, 133]}, "seebeck_coefficient_with_scattering_by_density_of_states_microvolt_per_K": {"300 K": [526, 330, 148, 29], "600 K": [615, 417, 224, 58], "900 K": [663, 465, 269, 85]}, "conductivity_over_relaxation_time_1e18_per_ohm_m_s": {"300 K": [0.024, 0.24, 2.3, 20], "600 K": [0.022, 0.22, 2.1, 18], "900 K": [0.018, 0.18, 1.8, 16]}, "undoped_seebeck_coefficient_microvolt_per_K": {"900 K": 952}, "undoped_seebeck_coefficient_with_scattering_by_density_of_states_microvolt_per_K": {"900 K": 949}, "undoped_conductivity_over_relaxation_time_1e18_per_ohm_m_s": {"900 K": 0.00059}, "undoped_carriers_of_each_sign_per_cm3": {"900 K": 3.1e+16}, "fermi_level_below_the_valence_band_top_eV": {"300 K": [-0.11, -0.05, 0.02, 0.17], "600 K": [-0.28, -0.16, -0.03, 0.15], "900 K": [-0.47, -0.29, -0.11, 0.11]}, "conductivity_mass_in_electron_masses": {"300 K": [1.2, 1.2, 1.2, 1.4], "600 K": [1.3, 1.3, 1.3, 1.5], "900 K": [1.5, 1.5, 1.6, 1.8]}, "seebeck_mass_in_electron_masses": {"300 K": [2.0, 2.0, 2.0, 2.1], "600 K": [2.0, 2.0, 2.0, 1.9], "900 K": [1.9, 1.9, 1.9, 1.7]}, "highest_power_factor_over_relaxation_time_1e10_W_per_m_K2_s": {"300 K": 9.7, "600 K": 23, "900 K": 30}, "doping_at_that_power_factor_per_cm3": {"300 K": 2e+20, "600 K": 5e+20, "900 K": 6e+20}, "seebeck_coefficient_at_that_power_factor_microvolt_per_K": {"300 K": 138, "600 K": 155, "900 K": 179}, "gap_of_these_bands_eV": 1.68}, "structure": {"cell": {"a": 8.825}, "sites": [["K", "8c", 0.25, 0.25, 0.25], ["Ba", "2a", 0, 0, 0], ["U", "6b", 0, 0.5, 0.5], ["O", "12d", 0.25, 0, 0.5], ["O", "12e", 0.2841, 0, 0]], "relaxed_in": "r²SCAN", "starting_structure": "a calculated one from the Materials Project"}, "ground_state": {"method": "r²SCAN", "program": "dft", "energy_above_hull_meV_per_atom": 35, "magnetic_order": "none"}, "notes_on_the_results": {"notes": ["The bands have a gap of 1.68 eV, against a gap of 2.24 eV without spin–orbit coupling. r²SCAN puts empty f bands too low and filled ones too high, so these results would be unreliable if the narrow f bands of U lay near a band edge, which this calculation doesn't tell.", "Within 0.3 eV of their top, the valence bands have maxima at Γ (one valley, shared by 2 bands).", "The undoped values hang on the gap, and the coefficient above all on the assumption that electrons and holes have the same relaxation time. At 900 K they hold only for a perfect crystal, since a real one's defects can outnumber so few carriers. At 900 K the coefficient can be tens of μV/K off, since the sums count no state over 18 kT from the Fermi level. At 300 and 600 K the gap is too wide for the sums to give them.", "The remaining notes are on the crystal's structure and ground state.", "Another structure of this formula, one from the Materials Project in space group R-3m, lies 27 meV per atom below the crystal."]}, "run_times": {"this_property": ["r²SCAN+SOC single point with band energies, 3 runs (20 atoms, 3×3×3 k-mesh): from 16 s (bands at 8 k-points) to 37 s (bands at 43 k-points) on 16 vCPUs (Intel Xeon), summing to 72 s.", "BoltzTraP2, band interpolation and Boltzmann transport (20 atoms, 17 bands, 29 irreducible k-points): 5 s on 4 vCPUs (AMD EPYC).", "BoltzTraP2, band interpolation and search for valleys (20 atoms, 17 bands, 29 irreducible k-points): 3 s on 4 vCPUs (AMD EPYC).", "Together these used 20 vCPU-minutes."]}}